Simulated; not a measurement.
{"formula": "MgMnGe", "space_group": "Pnma", "property": "altermagnetism and spin splitting", "method": {"name": "r²SCAN", "program": "dft", "known_error": "Its classing of a given order agreed with a second analysis for all 137 antiferromagnets in our tests, so it is as sure as the calculated order and structure."}, "notes": ["In the calculated order, spins are opposed in all of the Mn–Mn pairs at 2.89 Å and in none at 4.08 Å. The real crystal's pattern can be another.", "The remaining notes are on the crystal's structure and ground state.", "r²SCAN can give a metal moments that are too large, or that the real one lacks, and can choose the wrong order.", "r²SCAN's large moments on Mn made several metals' volumes over 5% too large in our tests."], "caution": "The crystal's structure or ground state is in some doubt; see the notes after the results.", "structure": {"cell": {"a": 6.791, "b": 4.081, "c": 7.572}, "sites": [["Mg", "4c", 0.0255, 0.25, 0.176], ["Mn", "4c", 0.1356, 0.25, 0.5595], ["Ge", "4c", 0.2648, 0.25, 0.8758]], "relaxed_in": "r²SCAN", "starting_structure": "a guess, made by putting other elements into another crystal's structure, and relaxing or resizing it with learned potentials"}, "values": {"is_altermagnet": false, "largest_spin_moment_within_a_sphere_μB": 3.71, "best_other_order_less_best_altermagnet_meV_per_magnetic_atom": -100}, "measured": ["Measured on MgMnGe (P4/nmm): ordered moment 3.3 μB (for Mn, give or take 0.1, if the moments lie in the basal plane, at 2 K, by neutron diffraction).", "Measured on MgMnGe (P4/nmm): ordered moment 2.9 μB (powder, for Mn, 2 K, neutron diffraction)."], "ground_state": {"method": "r²SCAN", "program": "dft", "energy_above_hull_meV_per_atom": 36, "magnetic_order": "antiferromagnetic"}, "notes_on_the_results": {"notes": ["It isn't an altermagnet, since an inversion takes one spin's atoms to the other's, which makes the two spins' bands the same at every k-point. Of the orders that were searched, the best altermagnet lies 100 meV per Mn higher. That compares the best order of each sort on the structure and k-points of the search's rougher runs, and so leaves out what each gains by relaxing.", "The remaining notes are on the crystal's structure and ground state.", "The crystal lies 36 meV per atom above another structure of this formula, a measured one (COD 1539680) in space group P4/nmm."]}}